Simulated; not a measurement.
{"formula": "AgIn", "space_group": "Pmmn", "property": "orbital make-up of the electronic states", "method": {"name": "r²SCAN, with Löwdin's projections of the states", "program": "our DFT code", "known_error": "In our tests on 61 crystals, our DFT code and VASP agreed within 0.05 eV on a centre and 1 point on a share nine times in ten, but another choice of orbitals often changes a share by 10 to 60% of itself, and typically moves a centre by 0.1 eV, or by 0.3 for an early metal's d and 0.7 for a metal's p."}, "notes": ["Our DFT code projects the states on free atoms' orbitals, made orthogonal by Löwdin's method, and our own script averages over energy, so counts and shares are approximate.", "A shell's centre is the mean energy of the middle 80% of its filled states, over all its element's atoms, and its marks are the means around their 10% and 90% points. Its count includes its share of the bonds, so a formally empty shell has one too.", "Energies are from the Fermi level, and states are counted down to −12 eV, or −17 for In 5s and In 5p. A shell may have gaps between its marks, so its centre is a mean and needn't be a level. Weight in a distant band can pull a mark far out, and the centre too.", "Densities of states are of both spins, and are converged to about 5%, except beside narrow peaks and in dips. Those at the Fermi level are averaged over about 0.1 eV, so beside a steep edge they take in its tail.", "The rest of the states lies in shells that aren't named, such as most elements' outer s, or in no orbital, as between the atoms. Most metals' empty p shells aren't projected on, so their neighbours' counts and shares take in part of that weight.", "These states are calculated without spin–orbit coupling, which would split In 5p."], "structure": {"origin_choice": 2, "cell": {"a": 3.132, "b": 5.21, "c": 5.044}, "sites": [["Ag", "2a", 0.25, 0.25, 0.1016], ["In", "2b", 0.25, 0.75, 0.3897]], "relaxed_in": "r²SCAN", "starting_structure": "a calculated one from the Alexandria database"}, "values": {"filled_shells": {"Ag 4d": {"electrons_per_atom": 9.8, "centre_eV": -5.19, "lower_mark_eV": -6.0, "upper_mark_eV": -4.2}, "In 5s": {"electrons_per_atom": 1.3, "centre_eV": -5.42, "lower_mark_eV": -9.0, "upper_mark_eV": -1.1}, "In 5p": {"electrons_per_atom": 2.2, "centre_eV": -3.71, "lower_mark_eV": -7.7, "upper_mark_eV": -0.7}}, "states_at_the_fermi_level_per_eV_per_atom": 0.28, "mean_states_per_eV_per_atom_in_ranges_from_the_fermi_level": {"−1.5 to 0 eV": 0.31, "−0.3 to 0 eV": 0.27, "0 to 0.3 eV": 0.28, "0 to 1.5 eV": 0.31}, "shares_at_the_fermi_level_percent": {"In 5p": 56, "In 5s": 20, "Ag 4d": 8, "the rest": 16}, "states_at_the_fermi_level_per_eV_per_atom_of_its_element": {"Ag 4d": 0.046, "In 5s": 0.11, "In 5p": 0.31}}, "ground_state": {"method": "r²SCAN", "program": "our DFT code", "energy_above_hull_meV_per_atom": 62, "magnetic_order": "none"}, "notes_on_the_results": {"notes": ["Within 1.5 eV of the Fermi level the density of states, per eV and atom and averaged over about 0.1 eV, is highest (0.37) at the upper end of that range. Within 1.5 eV of the Fermi level it is lowest (0.27) at −0.05 eV.", "The remaining notes are on the crystal's structure and ground state.", "Another structure of this formula, one from Alexandria in space group Pnma, lies 26 meV per atom below the crystal."]}, "run_times": {"this_property": ["Our DFT code, r²SCAN single point with density of states (4 atoms, 539 k-points, 3,549-point k-mesh for the density of states): 41 s on 4 vCPUs (Intel Xeon)."]}}